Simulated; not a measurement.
{"formula": "KIO4", "space_group": "I4_1/a", "property": "point defect", "of": {"defect": "interstitial H"}, "method": {"name": "r²SCAN supercell at one k-point, searched from several starting structures in PBEsol, corrected for its size, and set against HSE06's band edges", "program": "VASP 6.6.1, with our DFT code for the band edges and the permittivity, and pydefect 0.10.1 for the correction"}, "notes": ["Charges from +1 to −1 were calculated, in a supercell of 60 atoms whose images lie 11.0 Å apart. There, at one mean-value k-point, away from Γ, VASP relaxed ten defect structures with PBEsol, and then, with r²SCAN, the best at each charge that the defect held. A relaxation stops, often at its first step in the second functional, once it is predicted to gain under 4 meV more in the first or 8 meV in the second, and that gain is counted. One that runs out of steps may have up to 50 meV left. The size correction (after Kumagai and Oba) uses a static permittivity of 5.4 to 5.9 by axis.", "The remaining notes are on the crystal's structure and ground state.", "The gap in r²SCAN is typically 20 to 30% too narrow, by our tests."], "caution": "Some of these results are doubtful; see the notes after them.", "structure": {"origin_choice": 2, "cell": {"a": 5.746, "c": 12.481}, "sites": [["K", "4a", 0, 0.25, 0.125], ["I", "4b", 0, 0.25, 0.625], ["O", "16f", 0.1334, 0.0314, 0.7046]], "relaxed_in": "r²SCAN", "starting_structure": "a calculated one from the Materials Project"}, "values": {"host_band_gap_eV": 4.44, "stable_charges": [1, 0, -1], "transition_levels": [{"charges": "+1/0", "above_valence_band_eV": 2.79, "below_conduction_band_eV": 1.65}, {"charges": "0/-1", "above_valence_band_eV": 2.85, "below_conduction_band_eV": 1.59}], "formation_energy_with_fermi_level_at_valence_band_top_eV": {"+1": -1.57, "0": 1.22, "-1": 4.06}, "formation_energy_with_fermi_level_in_mid_gap_eV": 0.65, "growth_for_these_energies": {"chemical_potentials_from_elements_at_0_K_eV": {"H": -1.57}, "in_equilibrium_with": ["the phases into which the crystal would decompose, in its place", "solid H₂O from the Materials Project"]}, "unpaired_electrons": {"+1": 0, "0": 1, "-1": 0}, "capture_of_a_carrier": {"charge_before": 0, "captures": "hole", "zero_phonon_line_eV": 2.79, "relaxation_energy_eV": 1.61, "mean_phonon_energy_meV": 40, "huang_rhys_factor": 40.6, "classical_barrier_to_nonradiative_capture_eV": 0.22, "emission_peak_if_radiative_eV": 1.18, "emission_width_at_300_K_eV": 0.74}}, "ground_state": {"method": "r²SCAN", "program": "our DFT code", "energy_above_hull_meV_per_atom": 78, "magnetic_order": "none"}, "notes_on_the_results": {"notes": ["Aligned by the mean electrostatic potential, HSE06's valence-band top lies 0.85 eV below r²SCAN's, and its conduction-band bottom 0.45 eV above r²SCAN's, whose gap is 3.14 eV with the supercell's settings. These values leave out spin–orbit coupling, which hardly changes the ground state's gap. Unless it is said below, a deep level stays put while those edges move, so its depth changes by that edge's shift.", "At a charge of +1, it has 1 O at 1.06 Å. At a charge of 0, with one unpaired electron and 70% of the atoms' spin on two O and one I, it has 1 O at 1.01 Å, and one O atom has moved 0.7 Å towards it. At a charge of −1, it has 1 O at 0.99 Å, and one O atom has moved 1.0 Å away from it.", "By these energies the crystal can't form from I₂ and O₂ at 1000 K and 1 bar (−1.06 eV for I and −1.10 eV for O), so, of the growths that its competing phases allow, the one that needs the least of those gases is taken, whether or not it is the best. These energies put the crystal 73 meV per atom above its competing phases of other formulas, so it is taken as level with them, which narrows the chemical potentials' range or fixes them. From H₂ gas at 1000 K and 1 bar, whatever else that would form, H⁺ costs −2.43 eV with the Fermi level at the valence-band top.", "At a charge of 0 the defect can capture a hole from the valence-band top, which frees 2.79 eV. The atoms then move, by 4.9 amu^½ Å in mass-weighted distance, and give 1.61 eV to phonons, so the emission peaks at 1.18 eV. Of that relaxation, 0.16 eV is the correction for the cell's size, mostly for the ions' polarisation beyond it. The motion and its forces are only those within the cell. By the forces that set off that motion, the phonons' mean energy is 40 meV, and so the Huang–Rhys factor is 41. That makes the band 0.59 eV wide at half its height in the cold, and 0.74 eV at 300 K. The two states' parabolas cross 0.22 eV up, which is the classical barrier to capture without light. Any error in HSE06's gap passes into these energies. Stiff modes rule the phonons' mean energy, so the Huang–Rhys factor is a lower bound. The hole is taken from its band's edge, though by this method it first traps itself in this crystal, by 1.07 eV, which would lower the zero-phonon line by as much. In our tests in GaN, this method's emission peaks were 0.15 to 0.9 eV too low.", "H is bonded at −1 as it is at +1, so it isn't a hydride there, and the two electrons are on the host.", "Steam and hydrogen's other gaseous compounds are counted only as solids at 0 K, so in a crystal that hydrogen reduces easily the true formation energy is higher. With the Fermi level less than 1.57 eV above the valence-band top, or less than 0.38 eV below the conduction-band bottom, its energy is below zero, so it would form until it had pushed the Fermi level back. No growth is in equilibrium with so unstable a crystal. Its own atoms' chemical potentials are on average 0.07 eV higher than those that are used, and one element's may be many times that, which would shift the formation energies, but not the levels.", "The charge 0 is stable by only 0.03 eV, which is within this method's error, so it may not be stable at all. Only its likeliest places were calculated, so a lower one may have been missed. Only the nearest neighbours are listed, so longer bonds may be left out. HSE06 often makes so wide a gap too narrow, by a few tenths of an eV or, in the widest, by over 2 eV, so levels may lie further from one edge or both than is given, and one just inside the true gap may be missed. The edges' error also passes into the formation energies of charged states, and of those with a shallow or localised carrier."], "on_the_method": {"known_error": "This sort of defect wasn't checked systematically, but donors' levels deeper than 0.1 eV were 0.4 eV from measured ones on average, and anion vacancies' 0.6 eV; formation energies were 0.5 eV off for Schottky and Frenkel pairs, nearly all in halides, and a like calculation of neutral oxygen vacancies was 0.8 eV off."}}, "run_times": {"this_property": ["Our DFT code, r²SCAN single point (12 atoms, 4×4×4 k-mesh): 11 s on 4 vCPUs (Intel Xeon).", "Our DFT code, HSE06 single point with band energies (12 atoms, 32 k-points, bands at 1 k-point): 17 s on 16 vCPUs (AMD EPYC).", "Our DFT code, r²SCAN single point with band energies (12 atoms, 5×5×5 k-mesh, bands at 4 k-points): 13 s on 4 vCPUs (Intel Xeon).", "Our DFT code, r²SCAN DFPT Γ-point phonons, permittivity and Born charges with their ground state (12 atoms, 4×4×4 k-mesh, further k-points of its own for the field's response): 17 s on 16 vCPUs (AMD EPYC).", "pydefect, finite-size charge corrections, 12 runs: 2 to 3 s each on 4 vCPUs (AMD EPYC), summing to 25 s.", "Its runs, timed or not, include those on the perfect crystal, and any on an element, but not those behind its hull of competing phases."]}}